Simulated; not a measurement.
{"formula": "C5H10F2N2", "space_group": "C2/c", "property": "band gap under pressure", "method": {"name": "r²SCAN+rVV10, from cells of slightly less and more volume with the shape and atoms relaxed, at 0 K", "program": "dft", "known_error": "In our tests of r²SCAN on nine mostly stiff crystals without moments, the gap's dE/d ln V was on average 1.0 eV from the measured one and its dE/dP 7 meV per GPa, though a soft crystal's error per GPa can be many times that."}, "notes": ["Its molecules, chains or layers are only weakly bound to one another, so the modulus, and any slope per GPa, is rough.", "The remaining notes are on the crystal's structure and ground state.", "In a crystal of molecules, the gap in r²SCAN+rVV10 was typically 35 to 45% narrower than by G₀W₀ in our tests."], "structure": {"cell": {"a": 10.07, "b": 5.993, "c": 10.168, "beta": 96.78}, "sites": [["C", "4e", 0, 0.0632, 0.25], ["C", "8f", 0.0561, 0.3004, 0.8068], ["C", "8f", 0.2009, 0.0119, 0.4047], ["H", "8f", 0.0168, 0.3272, 0.902], ["H", "8f", 0.1338, 0.4232, 0.7959], ["H", "8f", 0.1571, 0.0172, 0.4984], ["H", "8f", 0.2111, 0.4051, 0.0839], ["H", "8f", 0.2322, 0.1796, 0.3801], ["N", "8f", 0.1079, 0.0735, 0.7964], ["F", "8f", 0.0357, 0.2142, 0.1546]], "relaxed_in": "r²SCAN+rVV10", "starting_structure": "a measured one from the Crystallography Open Database"}, "values": {"gap_slope_with_pressure_meV_per_GPa": 253, "gap_slope_with_log_volume_eV": -2.92, "least_direct_gap_slope_with_log_volume_eV": -3.08, "hydrostatic_bulk_modulus_GPa": 11.6}, "ground_state": {"method": "r²SCAN+rVV10", "program": "dft", "energy_above_hull_meV_per_atom": 262, "band_gap_eV": 5.67, "magnetic_order": "none"}, "notes_on_the_results": {"notes": ["With 2% less and more volume (steps of 0.02 in ln V), and the shape and atoms relaxed, the pressure changes by +0.25 and −0.21 GPa, which is a bulk modulus of 11.6 GPa. Each 1% of volume changes a by 0.30%, b by 0.24% and c by 0.47%, and the angles too.", "The r²SCAN+rVV10 gap changes by +59 meV when squeezed and by −58 meV when stretched, so dE/d ln V is −2.92 eV and dE/dP is 252.8 meV per GPa.", "The least direct gap changes by +62 meV when squeezed and by −61 meV when stretched, so its dE/d ln V is −3.08 eV and its dE/dP is 266.7 meV per GPa.", "The remaining notes are on the crystal's structure and ground state.", "Its volume ends 7% smaller than in the measured structure from which it began. The calculation leaves out thermal and zero-point expansion."]}, "run_times": {"this_property": ["r²SCAN+rVV10 relaxation in a fixed cell, 9 runs (38 atoms, 128 k-points): from 9 s (2 steps) to 25 s (7 steps) on 16 vCPUs, summing to 2.2 min.", "r²SCAN+rVV10 single point with band energies, 3 runs (38 atoms, 36 k-points, bands at 42 k-points): 5 to 6 s each on 16 vCPUs (AMD EPYC), summing to 16 s.", "Together these used 40 vCPU-minutes."]}}